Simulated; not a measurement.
{"formula": "Sc2CoAu", "space_group": "P4/mmm", "property": "Mössbauer parameters", "of": {"nucleus": "197Au"}, "method": {"name": "r²SCAN", "program": "dft", "known_error": "Those of linear gold(I) were 11 to 38% too small, and those of square-planar gold(III) up to 1.9 mm/s off, most of all where the measured one is near zero. These runs use the DFT code's usual PAW data, as the ground state did."}, "notes": ["The hyperfine field rests on the calculated magnetic order, leaves out its orbital and dipolar parts, which can be as large, and isn't given as a value. It has hardly been tested at this nucleus, and may be several times off.", "Spin–orbit coupling is left out, which can move the gradients at and beside Au. In our tests it moved some heavy elements' by next to nothing, and Bi's in Bi₂Se₃ by over half.", "The gradients are those of the magnetic state, whose order, uneven filling of the orbitals or slight distortion can give a site a gradient or an asymmetry that the structure's symmetry forbids.", "The line was fitted to shifts from −1.47 to +2.45 mm/s, so one outside that range may be further off.", "The remaining notes are on the crystal's structure and ground state.", "r²SCAN can give a metal moments that are too large, or that the real one lacks, and can choose the wrong order."], "caution": "The crystal's structure or ground state is in some doubt; see the notes after the results.", "values": {"sites": {"Au": {"isomer_shift_mm_per_s": null, "quadrupole_splitting_mm_per_s": -2.27, "Vzz_1e21_V_per_m2": -21.4, "asymmetry": 0, "Vzz_axis": "along c", "contact_hyperfine_field_T": null}}}, "structure": {"cell": {"a": 3.232, "c": 6.707}, "sites": [["Sc", "2g", 0, 0, 0.2288], ["Co", "1c", 0.5, 0.5, 0], ["Au", "1d", 0.5, 0.5, 0.5]], "relaxed_in": "r²SCAN", "starting_structure": "a calculated one from the Alexandria database"}, "ground_state": {"method": "r²SCAN", "program": "dft", "energy_above_hull_meV_per_atom": 0, "magnetic_order": "antiferromagnetic"}, "notes_on_the_results": {"notes": ["The parameters are for atoms at rest. Velocities are for the γ ray of 77.3 keV. The splitting has the sign of eQVzz, for the ground level's tabulated quadrupole moment Q of +547 mb (Stone, IAEA, INDC(NDS)-0833, 2021).", "At Au the isomer shift comes out as +5.81 mm/s.", "At Au the calculation gives a contact hyperfine field of zero.", "By Löwdin's projections in the DFT code, Au's d orbitals hold 9.61 electrons, and dxy + dx²−y² − (dxz + dyz)/2 − dz² is +0.03, with z along the axis of Vzz. These counts move charge from anions to cations, so they compare only between sites with like neighbours, and to about 0.03 electron. A positive imbalance makes Vzz more positive, but uneven p orbitals, which aren't counted, often outweigh it.", "The isomer shift is against a source in Pt, from the density at the nucleus by a straight line that is fitted to the measured shifts of 12 sites. It misses those by nearly a fifth of their range, so the shift isn't given as a value.", "The remaining notes are on the crystal's structure and ground state.", "Against the structure on which the magnetic orders were first compared, the lowest one's relaxation strains the crystal by up to 3.1%."]}, "run_times": {"this_property": ["r²SCAN single point with electric field gradients (8 atoms, 2,704 k-points, spin-polarised): 39 s on 16 vCPUs (Intel Xeon).", "r²SCAN single point with electric field gradients on a coarser k-mesh as a check (8 atoms, 1,350 k-points, spin-polarised): 4.7 min on 4 vCPUs (Intel Xeon).", "r²SCAN single point (8 atoms, 1,536 k-points, spin-polarised): 27 s on 16 vCPUs (AMD EPYC).", "Together these used 36 vCPU-minutes."]}}